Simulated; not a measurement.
{"formula": "MgNb2O6", "space_group": "C2/m", "property": "electric field gradients and quadrupole couplings", "method": {"name": "r²SCAN", "program": "dft", "known_error": "In our tests on 74 crystals, 83 quadrupole couplings of various elements lay typically 10% from the measured ones, and within 25% four times in five, though small ones can be far off."}, "notes": ["The gradients are for atoms at rest. Vzz is the tensor's principal value of largest size. A coupling is the size of eQVzz/h, for the isotope's tabulated quadrupole moment Q (Stone, IAEA, INDC(NDS)-0833, 2021). A site's number counts its element's sites in the structure's order.", "The remaining notes are on the crystal's structure and ground state.", "In a wide-gap oxide of Ti, V, Nb, Ta, Mo or W, the gap in r²SCAN is typically 0 to 15% below the measured edge of absorption, by our tests."], "caution": "Some of these results are doubtful; see the notes after them.", "structure": {"cell": {"a": 9.84, "b": 3.745, "c": 6.686, "beta": 115.1}, "sites": [["Mg", "2a", 0, 0, 0], ["Nb", "4i", 0.1821, 0, 0.6464], ["O", "4i", 0.0164, 0, 0.7088], ["O", "4i", 0.3037, 0, 0.4318], ["O", "4i", 0.348, 0, 0.9039]], "relaxed_in": "r²SCAN", "starting_structure": "a calculated one from the Alexandria database"}, "values": {"sites": {"Mg": {"Vzz_1e21_V_per_m2": -3.02, "asymmetry": 0.6, "isotope": "25Mg", "quadrupole_coupling_size_MHz": 14.5, "highest_NQR_line_MHz": 4.11}, "Nb": {"Vzz_1e21_V_per_m2": 7.22, "asymmetry": 0.59, "Vzz_axis": "at 46° to its shortest bond (to O)", "isotope": "93Nb", "quadrupole_coupling_size_MHz": 55.9, "highest_NQR_line_MHz": 9.05}, "O1": {"Vzz_1e21_V_per_m2": -0.64, "asymmetry": 0.67, "isotope": "17O", "quadrupole_coupling_size_MHz": 0.396, "highest_NQR_line_MHz": 0.11}, "O2": {"Vzz_1e21_V_per_m2": -3.47, "asymmetry": 0.9, "isotope": "17O", "quadrupole_coupling_size_MHz": 2.15, "highest_NQR_line_MHz": 0.578}, "O3": {"Vzz_1e21_V_per_m2": 2.82, "asymmetry": 0.83, "isotope": "17O", "quadrupole_coupling_size_MHz": 1.75, "highest_NQR_line_MHz": 0.474}}}, "ground_state": {"method": "r²SCAN", "program": "dft", "energy_above_hull_meV_per_atom": 73, "magnetic_order": "none"}, "notes_on_the_results": {"notes": ["By Löwdin's projections, Nb's d orbitals hold 3.08 electrons, and dxy + dx²−y² − (dxz + dyz)/2 − dz² is +0.04, with z along the axis of Vzz. These counts move charge from anions to cations, so they compare only between sites with like neighbours, and to about 0.03 electron. A positive imbalance makes Vzz more positive, but uneven p orbitals, which aren't counted, often outweigh it.", "Where the asymmetry is near 1, Vzz's sign and axis say little.", "The remaining notes are on the crystal's structure and ground state.", "The crystal lies 73 meV per atom above another structure of this formula, a measured one (COD 9012222) in space group Pbcn."]}, "run_times": {"this_property": ["r²SCAN single point with electric field gradients (9 atoms, 360 k-points): 12 s on 4 vCPUs (AMD EPYC).", "r²SCAN single point (9 atoms, 360 k-points): 17 s on 4 vCPUs (AMD EPYC).", "Together these used 1.9 vCPU-minutes."]}}